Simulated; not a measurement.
{"reaction": "GaMe2(NEt2) → GaMe2(NHEt) + C2H4", "what": "Loss of an alkene from NEt2 in (diethylamido)dimethylgallium, in the gas", "ligands": {"Me": "methyl", "NEt2": "diethylamido", "NHEt": "ethylamido"}, "about": "Each species is calculated as one uncharged molecule in vacuum, in its lowest form found, whatever its form in a real solid, liquid or vapour. Molecules are chosen to fill series, and some have never been made.", "series": ["Loss of an alkene from NEt2 in MMe2(NEt2), in the gas", "Loss of an alkene from X in GaMe2X, in the gas", "Loss of an alkene from NEt2 in Ga(NEt2)Z2, in the gas"], "method": {"program": "The DFT code, in Gaussian basis sets, with all electrons and scalar relativity (X2C).", "structures": "Shapes, conformers and spins were searched with the learned potential OrbMol-v2. The lowest few of each spin were then relaxed in PBE0-D3(BJ), which also gave the harmonic vibrations. That used x2c-TZVPPall on C and H, and the energies' basis on other atoms.", "energies": "Single points on those structures, each with a search for lower electronic states, in x2c-TZVPPall (quadruple zeta from K on) with added diffuse functions, and with no counterpoise correction. Open shells are unrestricted, and so is a singlet where that lowers it. Each species has the spin that is lowest in ωB97M-V, which is the main method. ωB97M(2) is a double hybrid.", "CCSD(T)": "On restricted Hartree–Fock orbitals, in x2c-TZVPPall, plus MP2's change on going to x2c-QZVPPall with added diffuse functions. Hf to Hg instead have cc-pwCVTZ-PP and cc-pwCVQZ-PP, with core potentials. The valence is correlated, with any shells just under it, and the rest is frozen. It isn't extrapolated to a complete basis.", "thermal_terms": "An ideal gas at 1 bar, of rigid rotors with PBE0-D3(BJ)'s unscaled harmonic vibrations. The entropy of modes under about 100 cm⁻¹ is damped by Grimme's formula. Only one conformer counts, so entropies and free energies of floppy molecules are rough. All the methods share these terms, and the spin–orbit shift.", "charges_and_bond_orders": "Intrinsic charges and spin populations come from the DFT code's own form of intrinsic atomic orbitals, and bond orders are Wiberg–Mayer indices in similar orbitals.", "spin_orbit_coupling": "Only degenerate radicals' first-order lowering is counted, from their PBE0 orbitals, or for a free atom from the DFT code's built-in PBE atom."}, "check_against_measurements": "This kind of step is unchecked, as the check had no such case. On 16 measured enthalpies of reductive elimination (of H2, CH4, SiH4 or a halogen, mostly from groups 13 and 14), ωB97M-V is off by a mean of 11 kJ/mol (3.7%), and passes the marks that were set beforehand.", "check_of_the_search": "Of 139 random reactions that were searched again, with 2.5 times the effort and other random starts, 0 of 263 species and 2 of 32 saddles came out over 4 kJ/mol lower. The largest fall in a barrier was 41 kJ/mol (13%). The reaction enthalpies moved by a mean of 0.1 kJ/mol (0.04%). That leaves out 1 whose repeat hadn't ended.", "products_less_reactants": {"enthalpy_at_298_K_kJ_per_mol": {"ωB97M-V": 73.4, "PBE0-D3(BJ)": 86.4, "r²SCAN-D4": 77.9, "ωB97M(2)": 76.2, "CCSD(T)": 71.7}, "agreement": "The 5 values agree on its sign. They span 15 kJ/mol, or 20% of ωB97M-V's.", "its_parts_kJ_per_mol": {"ωB97M-V electronic energy": 83.8, "spin–orbit shift": 0.0, "PBE0-D3(BJ) zero-point energy": -13.6, "heating to 298 K": 3.2}, "PBE0-D3(BJ)_entropy_at_298_K_J_per_mol_K": 173, "ωB97M-V_Gibbs_energy_at_1_bar_kJ_per_mol": {"298 K": 22, "500 K": -14, "700 K": -50}, "D3(BJ)_dispersion's_part_of_PBE0's_value_kJ_per_mol": 13.6}, "barrier": {"path": "One step, in the reactant's spin, in which a hydrogen moves from the alkyl group's second carbon to the ligand's donor atom, whose bond to that group breaks. No other mechanism was searched, and one may be faster.", "search": "It's the lowest found in 32 tries with the learned potential OrbMol-v2, refined in PBE0-D3(BJ). Only the potential's own saddle, which lies close by, was followed downhill to both sides.", "check_against_measurements": "This kind of step is unchecked, as the check had no such case. A check on 9 measured activation energies (of β-hydride elimination from alkyls of B, Al and Ga, and of the decay of SiH4, Si2H6 and GeH4) missed its marks, as only 5 gave a saddle in PBE0. With ωB97M-V added for such saddles, 9 of the same cases give one, and ωB97M-V is off by a mean of 10 kJ/mol (6.3%), and most on Si2H6, whose saddle lies under its products. Its changes between like molecules are 83% off, and too few are clear for a verdict.", "from_the_separate_reactants_to_the_saddle_without_tunnelling": {"enthalpy_at_298_K_kJ_per_mol": {"ωB97M-V": 280.8, "PBE0-D3(BJ)": 272.4, "r²SCAN-D4": 268.3, "ωB97M(2)": 284.6, "CCSD(T)": 283.1}, "agreement": "The 5 values agree on its sign. They span 16 kJ/mol, or 6% of ωB97M-V's.", "its_parts_kJ_per_mol": {"ωB97M-V electronic energy": 298.2, "spin–orbit shift": 0.0, "PBE0-D3(BJ) zero-point energy": -16.4, "heating to 298 K": -0.9}, "PBE0-D3(BJ)_entropy_at_298_K_J_per_mol_K": -1, "ωB97M-V_Gibbs_energy_at_1_bar_kJ_per_mol": {"298 K": 281, "500 K": 280, "700 K": 279}, "D3(BJ)_dispersion's_part_of_PBE0's_value_kJ_per_mol": -2.9}, "saddle_in_PBE0-D3(BJ)": {"imaginary_wavenumber_cm⁻¹": 1044, "breaking": [{"bond": "C–H", "length_Å": 1.678, "order": 0.31}, {"bond": "N–C", "length_Å": 1.528, "order": 0.89}], "forming": [{"bond": "N–H", "length_Å": 1.159, "order": 0.55}], "moving_hydrogen's_intrinsic_charge_e": 0.27, "centre's_intrinsic_charge_e": 0.95, "atoms_Å": "Ga 0.000 0.000 0.000; C -1.409 -1.002 0.882; H -1.234 -2.073 0.781; H -2.361 -0.781 0.391; H -1.500 -0.742 1.936; C 0.821 1.701 0.492; H 1.001 1.734 1.567; H 1.763 1.870 -0.030; H 0.143 2.522 0.247; C 0.762 1.169 -3.113; C 1.419 -0.087 -2.584; N 0.536 -0.812 -1.667; C 0.992 -2.237 -1.358; C -0.100 -3.025 -2.005; H -0.169 0.927 -3.628; H 0.537 1.876 -2.312; H 1.419 1.675 -3.822; H 1.648 -0.765 -3.414; H 2.364 0.146 -2.086; H 1.134 -2.323 -0.261; H 1.971 -2.389 -1.815; H -0.270 -1.378 -2.277; H 0.224 -3.908 -2.553; H -0.915 -3.281 -1.324"}}, "rates": {"method": "Transition-state theory for this one path, with no tunnelling or recrossing. It's capped where the step or its reverse would outrun the collisions of hard spheres 5 Å across. It's the forward rate alone, in the high-pressure limit, so a small molecule at a reactor's pressure can be far slower, and a surface far faster. The rates aren't checked against measurements, and an error of 10 kJ/mol changes one 8-fold at 300 °C. The methods share their entropies, whose error can be tenfold too, and isn't in the spread.", "200 °C": {"log10_of_the_rate_per_s": {"ωB97M-V": -17.9, "PBE0-D3(BJ)": -17.0, "r²SCAN-D4": -16.6, "ωB97M(2)": -18.4, "CCSD(T)": -18.2}, "spread_across_methods_in_powers_of_ten": 1.8, "in_ωB97M-V": {"set_by": "the saddle", "ΔH_kJ_per_mol": 281, "log10_of_the_prefactor_of_exp(−ΔH/RT)_per_s": 13.1}}, "300 °C": {"log10_of_the_rate_per_s": {"ωB97M-V": -12.4, "PBE0-D3(BJ)": -11.6, "r²SCAN-D4": -11.3, "ωB97M(2)": -12.7, "CCSD(T)": -12.6}, "spread_across_methods_in_powers_of_ten": 1.5, "in_ωB97M-V": {"set_by": "the saddle", "ΔH_kJ_per_mol": 281, "log10_of_the_prefactor_of_exp(−ΔH/RT)_per_s": 13.2}}, "400 °C": {"log10_of_the_rate_per_s": {"ωB97M-V": -8.5, "PBE0-D3(BJ)": -7.8, "r²SCAN-D4": -7.5, "ωB97M(2)": -8.8, "CCSD(T)": -8.7}, "spread_across_methods_in_powers_of_ten": 1.3, "in_ωB97M-V": {"set_by": "the saddle", "ΔH_kJ_per_mol": 281, "log10_of_the_prefactor_of_exp(−ΔH/RT)_per_s": 13.3}}}, "species": [{"species": "GaMe2(NEt2)", "name": "(diethylamido)dimethylgallium", "formula": "C6H16GaN", "spin": "singlet", "starts_relaxed": {"by the learned potential": 32, "by DFT, until clearly higher": 3}, "in_PBE0-D3(BJ)": {"bonds_to_the_centre": [{"ligand": "Me", "count": 2, "distances_Å": {"Ga–C": 1.956}, "bond_order": 0.89, "relaxed_force_constant_N_per_m": 234, "ligand's_intrinsic_charge_e": -0.3}, {"ligand": "NEt2", "count": 1, "distances_Å": {"Ga–N": 1.825}, "bond_order": 1.01, "relaxed_force_constant_N_per_m": 347, "ligand's_intrinsic_charge_e": -0.29}], "angles_degrees": {"C–Ga–C": [128], "C–Ga–N": [116]}, "centre's_charge_e": {"intrinsic": 0.88, "Bader": 1.39}, "dipole_moment_D": 0.01, "highest_filled_level_eV": -5.97, "orbital_gap_eV": 5.64, "zero_point_energy_kJ_per_mol": 552.2, "entropy_at_298_K_J_per_mol_K": 470, "strongest_harmonic_infrared_bands_[cm⁻¹,km/mol]": [[598, 78], [1228, 126], [3001, 103], [3043, 76], [3120, 145]], "atoms_Å": "Ga 0.000 0.000 0.000; C -1.024 -1.138 1.218; H -1.736 -1.755 0.666; H -1.576 -0.547 1.950; H -0.357 -1.813 1.759; C 0.219 1.943 0.072; H -0.211 2.360 0.983; H 1.275 2.218 0.032; H -0.274 2.414 -0.782; C 3.170 -0.280 -2.067; C 1.675 -0.153 -2.328; N 0.853 -0.855 -1.367; C 0.755 -2.284 -1.571; C -0.215 -2.683 -2.675; H 3.423 0.147 -1.094; H 3.489 -1.324 -2.067; H 3.747 0.244 -2.833; H 1.404 0.906 -2.317; H 1.456 -0.505 -3.345; H 0.437 -2.754 -0.636; H 1.745 -2.706 -1.792; H 0.062 -2.236 -3.632; H -0.233 -3.768 -2.808; H -1.226 -2.349 -2.431"}}, {"species": "GaMe2(NHEt)", "name": "(ethylamido)dimethylgallium", "formula": "C4H12GaN", "spin": "singlet", "starts_relaxed": {"by the learned potential": 32, "by DFT, until clearly higher": 2}, "in_PBE0-D3(BJ)": {"bonds_to_the_centre": [{"ligand": "Me", "count": 2, "distances_Å": {"Ga–C": 1.954}, "bond_order": 0.89, "relaxed_force_constant_N_per_m": 237, "ligand's_intrinsic_charge_e": -0.3}, {"ligand": "NHEt", "count": 1, "distances_Å": {"Ga–N": 1.818}, "bond_order": 1.03, "relaxed_force_constant_N_per_m": 355, "ligand's_intrinsic_charge_e": -0.31}], "angles_degrees": {"C–Ga–C": [128], "C–Ga–N": [116, 117]}, "centre's_charge_e": {"intrinsic": 0.91, "Bader": 1.41}, "dipole_moment_D": 0.15, "highest_filled_level_eV": -6.4, "orbital_gap_eV": 6.06, "zero_point_energy_kJ_per_mol": 404.5, "entropy_at_298_K_J_per_mol_K": 424, "strongest_harmonic_infrared_bands_[cm⁻¹,km/mol]": [[480, 78], [772, 62], [1169, 107], [2995, 70], [3115, 78]], "atoms_Å": "Ga 0.000 0.000 0.000; C 1.134 -0.732 1.413; H 1.945 -0.040 1.650; H 0.558 -0.881 2.328; H 1.572 -1.687 1.122; C -1.059 1.644 0.054; H -0.666 2.373 -0.658; H -1.049 2.098 1.045; H -2.096 1.444 -0.223; C -2.022 -1.603 -2.939; C -0.871 -0.633 -2.722; N -0.073 -0.935 -1.558; H -2.695 -1.596 -2.079; H -1.651 -2.623 -3.064; H -2.597 -1.343 -3.832; H -0.247 -0.610 -3.625; H -1.271 0.379 -2.611; H 0.421 -1.811 -1.636"}}, {"species": "C2H4", "name": "ethylene", "formula": "C2H4", "smiles": "C=C", "spin": "singlet"}], "run_times": ["search over shapes, conformers and spins, with the learned potential OrbMol-v2, 3 runs (6 to 24 atoms): 14 to 113 s each on 4 vCPUs (AMD EPYC, Intel Xeon).", "PBE0-D3(BJ) relaxations and vibrations, in the DFT code, 2 runs (18 to 24 atoms): 125 to 405 s each on 8 vCPUs (AMD EPYC).", "single points in four functionals, with PBE0's charges and bond orders, in the DFT code, 3 runs (18 to 24 atoms): 95 to 202 s each on 8 vCPUs (AMD EPYC).", "PBE0-D3(BJ) relaxations and vibrations, in the DFT code (6 atoms): 10 s on 4 vCPUs (AMD EPYC).", "single points in four functionals, with PBE0's charges and bond orders, in the DFT code (6 atoms): 17 s on 4 vCPUs (AMD EPYC).", "CCSD(T) in a triple-zeta basis, and MP2 in a quadruple-zeta one, in the DFT code, 2 runs (24 atoms): 431 to 736 s each on 32 vCPUs (AMD EPYC).", "CCSD(T) in a triple-zeta basis, and MP2 in a quadruple-zeta one, in the DFT code (18 atoms): 204 s on 16 vCPUs (AMD EPYC).", "CCSD(T) in a triple-zeta basis, and MP2 in a quadruple-zeta one, in the DFT code (6 atoms): 5 s on 4 vCPUs (AMD EPYC).", "search for the saddle point, with the learned potential OrbMol-v2 (24 atoms): 938 s on 4 vCPUs (AMD EPYC).", "PBE0-D3(BJ) saddle search and vibrations, in the DFT code (24 atoms): 215 s on 8 vCPUs (AMD EPYC)."]}